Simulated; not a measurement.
{"formula": "CaTi2O4", "space_group": "Cmcm", "property": "core-level shift in X-ray photoemission", "of": {"line": "Ca 2p", "reference": "calcium, in space group 225"}, "method": {"name": "r²SCAN without a U or spin–orbit coupling, with a core electron lifted to the Fermi level on one atom in a supercell of 84 atoms, and the valence electrons relaxed (ΔSCF). Our own script subtracts the reference crystal's result", "program": "VASP 6.6.1", "known_error": "Our only tests on magnets were ten lines of Fe, Co, Ni, NiO, Co₃Sn₂S₂, CuBi₂O₄ and VN (to which r²SCAN gives moments), of which divalent Cu's lay 1.5 eV below the measured one, and the others from 0.7 below to 0.4 above, while in ionic oxides without moments most lines were about 1 eV too high."}, "notes": ["A positive shift is a higher binding energy than the reference's. The initial-state part is from the level's depth in the ground state, and the screening part is positive where the hole is screened less well than in the reference. Satellites, vibrations and surfaces are left out.", "The level's depth is from the crystal's own cell, and the screening part from two runs of the supercell with the same settings, with the hole and without. There the hole's atom is a species of its own, and the others may have softer PAW files.", "The reference was calculated at its measured structure.", "The remaining notes are on the crystal's structure and ground state.", "r²SCAN+U can choose the wrong magnetic order, or give one to a crystal that really has none.", "A U can give moments to a compound with one d electron that really has none, as it does the metal SrVO₃, and VO₂, whose ions really pair."], "caution": "Some of these results are doubtful; see the notes after them.", "values": {"binding_energy_shift_eV": null, "counted_from": "the Fermi level", "reference_counted_from": "the Fermi level"}, "structure": {"cell": {"a": 3.094, "b": 10.025, "c": 9.986}, "sites": [["Ca", "4c", 0, 0.1142, 0.25], ["Ti", "8f", 0, 0.368, 0.0678], ["O", "4a", 0, 0, 0], ["O", "4c", 0, 0.4408, 0.25], ["O", "8f", 0, 0.2722, 0.6072]], "relaxed_in": "r²SCAN+U (U = 1.4 eV on Ti)", "starting_structure": "a measured one from the Crystallography Open Database"}, "ground_state": {"method": "r²SCAN+U", "program": "our DFT code", "energy_above_hull_meV_per_atom": 0, "magnetic_order": "antiferromagnetic"}, "notes_on_the_results": {"notes": ["Without any hole, VASP's electrons ended with no gap, and so not in the crystal's own state. These numbers are that other state's, and aren't counted as this crystal's values.", "These are the figures that aren't counted. Ca: 346.61 eV, which is 0.41 higher than in calcium: −1.09 from the level's depth in the ground state, and +1.50 from the screening of the hole.", "The spins were started in the crystal's antiferromagnetic order, but without its U. The reference, calcium, is calculated with no moments allowed, so any shift includes what the moments themselves do.", "Its ground state has a gap, but any that it has in VASP's r²SCAN is too narrow to be told from none on this mesh, so it is treated as a metal.", "The remaining notes are on the crystal's structure and ground state.", "Only estimates put some other structures of this formula higher, so one may still be lower. They rest on stored DFT results in our DFT code's r²SCAN+U+rVV10, shifted by a fit to the scale of our DFT code's r²SCAN+U. Only the shift depends on structures that a learned potential relaxed.", "The lowest calculated mixture of competing phases rests on the fitted energy of Ti, with which that metal's compounds are usually off by 0.1 eV for each of its atoms, and seldom by over 0.3. Alloys and other metal-rich compounds of Ti are left out in r²SCAN+U, and one of them might lower the mixture."]}, "run_times": {"this_property": ["VASP, r²SCAN ground state with its core levels, 2 runs: 11 s (1 atom, 17×17×17 k-mesh) and 36 min (28 atoms, 120 k-points, spin-polarised) on 16 vCPUs (Intel Xeon).", "VASP, r²SCAN ΔSCF core-level binding energy from a ground state and a core-hole run, 2 runs: 15 min (27 atoms, 3×3×3 k-mesh) and 79 min (84 atoms, 24 k-points, spin-polarised) on 16 vCPUs (AMD EPYC).", "Together these used 35 vCPU-hours.", "Its runs, timed or not, include those on its reference."]}}